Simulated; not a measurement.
{"formula": "ScZrAg", "space_group": "C2/m", "property": "plasma frequency and Fermi velocity", "method": {"name": "r²SCAN", "program": "The DFT code and BoltzTraP2 26.3.1", "known_error": "In our tests on 28 metals, its plasma frequencies missed the measured ones by 13% in the median and were mostly too high, most of all in the magnets Fe and FeSn, at 1.7 and 2.6 times the measured."}, "notes": ["BoltzTraP2 interpolated the bands from 1171 irreducible k-points. The sums over the Fermi surface are at 300 K, without spin–orbit coupling. The plasma frequency is Drude's, unscreened. All electrons are taken to have one mean free path λ, which isn't calculated. Correlations that make electrons heavier are left out."], "structure": {"cell": {"a": 10.179, "b": 3.217, "c": 8.506, "beta": 114.2}, "sites": [["Sc", "4i", 0.0019, 0, 0.2111], ["Zr", "4i", 0.347, 0, 0.438], ["Ag", "4i", 0.3149, 0, 0.9041]], "relaxed_in": "r²SCAN", "starting_structure": "a calculated one from the Alexandria database"}, "values": {"plasma_frequency_eV": 2.62, "rms_fermi_velocity_1e5_m_per_s": 2.99, "resistivity_times_mean_free_path_1e-16_ohm_m2": 22.8, "lowest_plasma_frequency_eV": 2.53, "highest_plasma_frequency_eV": 2.75, "resistivity_times_mean_free_path_along_best_axis_1e-16_ohm_m2": 21.1, "resistivity_times_mean_free_path_along_worst_axis_1e-16_ohm_m2": 23.8}, "ground_state": {"method": "r²SCAN", "program": "dft", "energy_above_hull_meV_per_atom": 52, "magnetic_order": "none"}, "notes_on_the_results": {"notes": ["The plasma frequency is 2.75 eV at 4° from c, 2.57 along b and 2.53 at 4° from the normal to the bc plane, with a root mean square of 2.62. On their own k-mesh, these sums have 0.62 states per eV and atom at the Fermi level.", "The resistivity times λ is 21.1 × 10⁻¹⁶ Ω m² at 19° from c, 23.7 at 19° from the normal to the bc plane and 23.8 along b, with a harmonic mean of 22.8."]}, "run_times": {"this_property": ["r²SCAN single point with band energies (6 atoms, 400 k-points, bands at 157 k-points): 39 s on 4 vCPUs (Intel Xeon).", "r²SCAN single point with band energies, 4 runs (6 atoms, 400 k-points): from 8 s (bands at 320 k-points) to 19 s (bands at 447 k-points) on 16 vCPUs, summing to 51 s.", "BoltzTraP2, band interpolation and Boltzmann transport, 3 runs (6 atoms, 5 bands): from 2 s (157 irreducible k-points) to 8 s (1,171 irreducible k-points) on 4 vCPUs (AMD EPYC), summing to 13 s.", "Together these used 17 vCPU-minutes."]}}